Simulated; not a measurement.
{"formula": "Sc2S3", "space_group": "Fddd", "property": "elastic stiffness", "method": {"name": "r²SCAN, from the stresses under strains of about 1% with the atoms relaxed, at 0 K", "program": "dft", "known_error": "In our tests of r²SCAN on semiconductors and insulators without moments, the bulk modulus was typically 6% from the measured one (167 crystals), and the shear modulus 4%, mostly too high (57)."}, "notes": ["The constants are the independent ones, in Voigt's notation, with x along a and y in the plane of a and b.", "The first three moduli are a polycrystal's, as Hill's means of Reuss's and Voigt's bounds, and they give the sound speeds and the Debye temperature. The hydrostatic bulk modulus is a single crystal's, in the limit of zero pressure. The minimum conductivity is Cahill's estimate of what vibrations alone would carry in the same solid fully disordered, at high temperature, and isn't the crystal's.", "An elastically stable crystal can still have unstable vibrations.", "The remaining notes are on the crystal's structure and ground state.", "The gap in r²SCAN is typically 20 to 30% too narrow, by our tests."], "values": {"bulk_modulus_GPa": 61.7, "shear_modulus_GPa": 41.8, "young_modulus_GPa": 102, "poisson_ratio": 0.22, "elastically_stable": true, "elastic_constants_GPa": {"C11": 104, "C12": 32.8, "C13": 41.2, "C22": 125, "C23": 24.5, "C33": 130, "C44": 37.1, "C55": 47.4, "C66": 39.8}, "density_g_per_cm3": 2.89, "hydrostatic_bulk_modulus_GPa": 61.5, "bulk_modulus_bounds_GPa": [61.5, 61.8], "shear_modulus_bounds_GPa": [41.3, 42.2], "universal_anisotropy_index": 0.11, "bulk_over_shear_modulus": 1.48, "young_moduli_along_x_y_z_GPa": [85.9, 113, 113], "linear_compressibilities_along_x_y_z_per_TPa": [5.99, 5.51, 4.75], "longitudinal_sound_speed_km_per_s": 6.37, "transverse_sound_speed_km_per_s": 3.8, "mean_sound_speed_km_per_s": 4.21, "debye_temperature_K": 451, "minimum_lattice_thermal_conductivity_W_per_m_K": 1.0}, "measured": ["Measured: density 2.897 g/cm³ (directly measured density).", "Measured: density 2.91 g/cm³."], "structure": {"origin_choice": 2, "cell": {"a": 7.413, "b": 10.42, "c": 22.12}, "sites": [["Sc", "16g", 0.125, 0.125, 0.0414], ["Sc", "16g", 0.125, 0.125, 0.3774], ["S", "16e", 0.3653, 0.125, 0.125], ["S", "32h", 0.1166, 0.3702, 0.2056]], "relaxed_in": "r²SCAN", "starting_structure": "a calculated one from the Materials Project"}, "ground_state": {"method": "r²SCAN", "program": "dft", "energy_above_hull_meV_per_atom": 0, "magnetic_order": "none"}, "run_times": {"this_property": ["r²SCAN relaxation in a fixed cell for the elastic constants, 7 runs (20 atoms, 48 k-points): from 10 s (3 steps) to 74 s (6 steps) on 16 vCPUs, summing to 4.7 min."]}}